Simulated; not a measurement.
{"material": "amorphous Si₄₉H₂₄N₁₅C₁₂ at 2.322 g/cm³", "nominal_atomic_percent": {"C": 12.0, "H": 24.0, "N": 15.0, "Si": 49.0}, "how_its_cells_were_made": "Learned potentials (NEPs) cooled 6 melts of about 119 atoms (starting temperature 3200 to 4000 K) at 7 to 35 K/ps, at the stated density. Of several coolings of each, the amorphous one of lowest energy was annealed by the learned potential PET-MAD. The amorphous ones were 3 from NEP89 and 2 from the NEP fitted to PBEsol. VASP, in r²SCAN+rVV10 without spin, then relaxed each glass's atoms at 0 K. Springs hindered gas molecules from forming while it was hot. The density is an input. So fast a quench leaves far more dangling bonds than a real film has, and the composition may really crystallise or unmix.", "remarks": ["Some of these results are doubtful; see the notes after them."], "cell": "Number 2 of 5. One cell's values scatter about the glass's.", "atoms_in_the_cell": {"C": 14, "H": 28, "N": 18, "Si": 58}, "structure": {"method": "A learned potential's quench, last relaxed in r²SCAN+rVV10 by our DFT code.", "cubic_cell_side_angstrom": 11.411, "positions_angstrom": {"C": [[2.74, 0.4, 2.59], [3.43, 5.06, 8.91], [6.25, 3.8, 10.14], [9.32, 11.22, 9.89], [4.23, 8.17, 9.84], [4.57, 2.25, 0.85], [4.98, 5.72, 0.06], [8.3, 2.5, 8.23], [8.19, 4.71, 6.46], [7.83, 8.08, 6.52], [7.32, 8.99, 9.28], [10.31, 9.34, 7.88], [1.85, 3.66, 11.01], [6.31, 0.65, 9.96]], "H": [[3.66, 6.58, 2.12], [0.74, 7.82, 1.56], [10.44, 7.62, 3.03], [1.17, 10.74, 7.48], [0.96, 3.03, 11.18], [3.4, 9.05, 4.01], [4.25, 4.66, 2.94], [6.23, 6.91, 2.05], [8.06, 7.99, 2.7], [0.61, 3.14, 1.79], [1.97, 5.21, 1.94], [0.66, 4.99, 8.96], [3.53, 2.8, 3.38], [6.14, 6.1, 6.13], [7.19, 10.68, 2.79], [7.45, 6.55, 10.9], [8.88, 10.86, 4.54], [8.26, 2.27, 10.97], [0.07, 5.49, 5.46], [0.62, 10.85, 9.55], [1.64, 8.96, 9.29], [1.39, 7.39, 4.33], [10.75, 2.03, 10.6], [11.36, 11.37, 0.22], [9.79, 4.72, 11.09], [6.78, 0.74, 1.19], [7.47, 10.22, 0.28], [2.18, 5.39, 4.35]], "N": [[6.24, 6.43, 8.62], [5.01, 0.71, 7.16], [2.05, 6.68, 11.11], [2.29, 0.79, 11.14], [8.84, 6.56, 8.73], [5.73, 7.89, 4.46], [7.81, 11.09, 7.41], [10.38, 0.76, 7.2], [5.11, 8.56, 7.09], [5.54, 3.59, 7.36], [5.44, 1.07, 3.47], [7.03, 1.9, 5.62], [2.5, 9.4, 0.46], [4.01, 2.17, 9.45], [6.34, 10.46, 5.27], [4.58, 10.72, 0.52], [3.38, 10.85, 9.0], [11.23, 8.77, 10.85]], "Si": [[7.33, 2.34, 9.81], [9.4, 4.61, 2.75], [6.55, 0.34, 6.37], [3.16, 2.29, 11.07], [8.34, 9.41, 7.7], [7.54, 10.6, 10.24], [4.04, 1.66, 2.59], [11.2, 10.7, 6.87], [3.12, 5.57, 7.07], [0.46, 10.41, 4.68], [9.32, 7.73, 5.4], [5.15, 4.34, 4.08], [7.14, 3.16, 6.84], [0.83, 2.58, 4.76], [10.43, 5.58, 0.75], [8.98, 0.74, 8.16], [3.03, 9.14, 8.8], [8.33, 7.59, 9.99], [9.45, 1.28, 2.01], [4.85, 7.23, 1.49], [2.13, 0.61, 4.29], [2.0, 0.38, 9.5], [4.72, 8.81, 3.3], [6.32, 6.26, 4.6], [8.59, 5.62, 4.76], [2.85, 11.05, 0.97], [4.27, 3.73, 6.11], [1.41, 5.25, 0.56], [10.19, 0.81, 11.26], [10.99, 2.89, 2.84], [6.27, 5.62, 10.15], [1.77, 2.1, 7.9], [1.41, 4.81, 5.5], [11.14, 2.27, 6.76], [10.68, 9.89, 9.63], [7.6, 6.35, 7.44], [1.32, 8.21, 0.24], [6.25, 8.81, 5.8], [5.6, 0.69, 0.31], [4.73, 0.63, 8.86], [9.92, 7.88, 0.25], [6.48, 2.37, 4.0], [3.54, 1.41, 6.28], [7.75, 3.03, 2.13], [1.87, 4.08, 9.19], [4.79, 3.67, 8.92], [5.62, 3.83, 0.54], [3.4, 8.02, 6.82], [1.5, 8.4, 5.41], [9.57, 3.86, 7.51], [5.7, 8.12, 8.69], [9.82, 10.7, 3.39], [11.08, 7.81, 6.94], [5.92, 10.79, 3.59], [9.42, 8.56, 2.47], [3.6, 6.38, 10.31], [10.42, 5.97, 8.28], [4.22, 9.03, 0.13]]}}, "density": {"method": "It's an input.", "g_per_cm3": 2.32}, "pressure": {"method": "The static pressure at that density, in r²SCAN+rVV10 by our DFT code.", "known_error": "It was within 1.5 GPa of VASP's in 19 films. It depends on the quench, and isn't a prediction of a deposited film's stress.", "gpa": -2.3}, "thermal_conductivity": {"method": "Calculated by the harmonic theory of Allen and Feldman, in r²SCAN+rVV10 without spin, by our plane-wave PAW DFT code. That relaxed the cell's atoms again at its volume, to 0.003 eV/Å, and found its force constants by perturbation theory, at 500 eV and the k-point (¼, ¼, ¼). They were interpolated to 4×4×4 wavevectors, with the long-ranged forces of the Born charges. A mode's diffusivity sums its couplings to the others by the heat flux, and we gave that sum's delta function a Gaussian's standard deviation of 1.4 meV, which is four spacings of the lower half of the modes. The modes have Bose–Einstein statistics, and the structure is frozen at every temperature. Anharmonicity, the long free paths of sound waves, any electrons' heat and a film's interfaces are left out.", "known_error": "It failed its check, and can read far too low. For 17 films of silicon nitride, silicon and carbon at room temperature, it gave a median 0.7 of the measured value, and 0.4 to 1.0 for eight in ten. It told them apart no better than one constant does. Hydrogenated silicon came out at a third of the measured value, and a bulk diamond-like carbon at under a tenth. Three carbon films read 0.8 to 1.5 at room temperature, and 0.4 to 0.9 at 100 K.", "cautions": ["Some of these results are doubtful; see the notes after them."], "at_300_k_w_per_m_k": 0.796, "along_x_y_and_z_at_300_k_w_per_m_k": [0.637, 1.1, 0.656], "by_temperature_w_per_m_k": {"100 K": 0.378, "150 K": 0.545, "200 K": 0.66, "250 K": 0.74, "300 K": 0.796, "400 K": 0.869, "500 K": 0.91, "600 K": 0.935}, "notes_on_the_results": {"cautions": ["In this cell, halving or doubling the Gaussian changes the value at 100 K by 17%."]}}, "dielectric_response": {"method": "Perturbation theory in r²SCAN+rVV10 by our DFT code, on a shifted 2×2×2 mesh, with the ions' part from the harmonic modes at Γ. One soft mode can dominate that part in a cell.", "known_error": "These weren't checked against measurements, and defect levels in a quenched cell's gap can inflate them. In 16 cells the electronic constant was a median 7% above that of a method in VASP, and the static one 11%.", "electronic_dielectric_constant": 8.05, "static_dielectric_constant": 12.2, "mean_born_charges_e": {"C": -2.71, "H": -0.64, "N": -2.99, "Si": 1.89}}, "notes_on_the_results": {"remarks": ["1 of the 6 melts ended with crystallites or stacked layers, and is left out.", "The cells together hold free molecules, which a real film might lose: 2 CH4."]}, "run_times": ["r²SCAN+rVV10 relaxation, perturbation theory with a field and Allen–Feldman sums in our DFT code (118 atoms): 817 s on 16 vCPUs (AMD EPYC)."]}